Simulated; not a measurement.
{"formula": "Sr4Ca3Ag2", "space_group": "C2/m", "property": "orbital make-up of the electronic states", "method": {"name": "r²SCAN, with Löwdin's projections of the states", "program": "our DFT code", "known_error": "In our tests on 61 crystals, our DFT code and VASP agreed within 0.05 eV on a centre and 1 point on a share nine times in ten, but another choice of orbitals often changes a share by 10 to 60% of itself, and typically moves a centre by 0.1 eV, or by 0.3 for an early metal's d and 0.7 for a metal's p."}, "notes": ["Our DFT code projects the states on free atoms' orbitals, made orthogonal by Löwdin's method, and our own script averages over energy, so counts and shares are approximate.", "A shell's centre is the mean energy of the middle 80% of its filled states, over all its element's atoms, and its marks are the means around their 10% and 90% points. Its count includes its share of the bonds, so a formally empty shell has one too.", "Energies are from the Fermi level, and states are counted down to −12 eV. A shell may have gaps between its marks, so its centre is a mean and needn't be a level. Weight in a distant band can pull a mark far out, and the centre too.", "Densities of states are of both spins, and are converged to about 5%, except beside narrow peaks and in dips. Those at the Fermi level are averaged over about 0.1 eV, so beside a steep edge they take in its tail.", "The rest of the states lies in shells that aren't named, such as most elements' outer s, or in no orbital, as between the atoms. Most metals' empty p shells aren't projected on, so their neighbours' counts and shares take in part of that weight.", "The empty d shells of Sr and Ca are projected on for the shares, and not for the counts.", "The d shells of Sr and Ca are wide enough to take in part of the neighbours' states, so their weight at the Fermi level can be too high."], "structure": {"cell": {"a": 18.844, "b": 4.292, "c": 10.143, "beta": 114.72}, "sites": [["Sr", "4i", 0.2308, 0, 0.1509], ["Sr", "4i", 0.3753, 0, 0.6173], ["Ca", "2a", 0, 0, 0], ["Ca", "4i", 0.0733, 0, 0.6963], ["Ag", "4i", 0.3939, 0, 0.0662]], "relaxed_in": "r²SCAN", "starting_structure": "a calculated one from the Alexandria database"}, "values": {"filled_shells": {"Ag 4d": {"electrons_per_atom": 9.9, "centre_eV": -5.09, "lower_mark_eV": -5.2, "upper_mark_eV": -5.0}}, "states_at_the_fermi_level_per_eV_per_atom": 0.56, "mean_states_per_eV_per_atom_in_ranges_from_the_fermi_level": {"−1.5 to 0 eV": 0.62, "−0.3 to 0 eV": 0.65, "0 to 0.3 eV": 0.81, "0 to 1.5 eV": 1.22}, "shares_at_the_fermi_level_percent": {"Sr 4d": 45, "Ca 3d": 23, "Ag 4d": 1, "the rest": 31}, "states_at_the_fermi_level_per_eV_per_atom_of_its_element": {"Sr 4d": 0.57, "Ca 3d": 0.39, "Ag 4d": 0.017}}, "ground_state": {"method": "r²SCAN", "program": "our DFT code", "energy_above_hull_meV_per_atom": null, "magnetic_order": "antiferromagnetic"}, "notes_on_the_results": {"notes": ["Within 1.5 eV of the Fermi level the density of states, per eV and atom and averaged over about 0.1 eV, is highest (1.52) at +0.65 eV. Within 1.5 eV of the Fermi level it is lowest (0.45) at the lower end of that range.", "The remaining notes are on the crystal's structure and ground state.", "The spin density's absolute value adds up to 2.36 μB per formula unit, and the moments within atomic spheres, without their signs, to 0.07. Before it's relaxed, this state lies 8.4 meV per atom below the one without spin. Another pattern of the spins is too close in energy to rank, so the pattern is in doubt, and with it the bands near the Fermi level. DFT often gives a metal weak moments that the real one lacks, so this one's may not be real.", "The energy above the hull has no value, since the competing phases weren't searched for spins that no one atom holds, which could lower them too."]}, "run_times": {"this_property": ["Our DFT code, r²SCAN single point with density of states, 4 runs (9 atoms, 324 k-points, 1,792-point k-mesh for the density of states, spin-polarised): 9.1 to 31 min each on 16 vCPUs (Intel Xeon), summing to 67 min.", "Of these, the runs added for the analysis of the shells (methods run: r²SCAN) used 11 vCPU-hours.", "Of these, the runs added for the analysis of the Fermi level (methods run: r²SCAN) used 7.1 vCPU-hours.", "A calculation may also rest on runs that weren't added for it."]}}